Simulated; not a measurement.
{"material": "amorphous Ga₀.₉B₀.₁O₁.₅ on GaN", "family": "amorphous insulators on GaN and silicon carbide", "design": {"channel": "GaN", "host": "Ga", "guest": "B", "share": 0.1, "nitrogen": 0}, "what": "one periodic stack of amorphous Ga₀.₉B₀.₁O₁.₅ and GaN(0001), with two interfaces", "formula": "Ga167B5H18N120O87", "method": "Quenched from the melt with the learned potential PET-MAD, and partly relaxed in r²SCAN with the channel's inner planes held. The barriers use this stack's line-up, HSE06 edges for the channel, and dielectric-dependent PBE0 edges for the vibrating glass. The channel is two mirrored halves, whose backs are capped with hydrogen and face each other across a gap.", "check_against_measurements": {"summary": "Barriers for holes were compared with 18 photoemission values from three groups, mostly of simple oxides on GaN. A change of insulator within one group's values was 0.63 eV off, against 1.03 eV for predicting no change, but among the metal oxides alone it was hardly better than predicting no change. Barriers for electrons failed the same check (1.6 eV off, no better than no change), and oxynitrides, the interface's own dipole and the other properties are unchecked.", "properties": {"barrier for holes": {"bar": "missed, with an error in a change of 0.63 eV, where 0.5 was allowed and predicting no change gives 1.03", "least_change_taken_as_resolved": "0.65 eV"}}, "failed": {"barrier for electrons": "an error in a change of 1.63 eV, against a bar of 0.50 and 1.60 for predicting no change"}}, "known_limit": "Against 12 measured cases on GaN and SiC, ten of this method's conduction edges were within about 0.8 eV, as often high as low. MgO's was about 3 eV too low, and that of an oxide of Al and Ti 1.5 eV too high. So a change in the barrier for electrons between insulators was no better than predicting none.", "caveats": ["By our own rule, a cell is partly crystallised if its cations' strongest Bragg peak is over half a perfect crystal's. Glassy ones have 0.15 to 0.4 of it, and some lie between.", "The hybrid's gaps of these glasses can miss those of real films by about 2 eV either way. Silica's is 9.9 eV against a measured 8.9 (Afanas'ev and Stesmans, 2000), and MgO's barriers on GaN are 2.3 eV for holes and 0.1 for electrons, against a measured 1.2 and 2.8 (Supardan and colleagues, 2019)."], "against_photoemission": "This very pair wasn't compared. In the check's Ga₂O₃ on GaN, the insulator's conduction edge over the channel's valence edge is 0.38 eV below one group's measured value, and the barrier for holes is within 0.1 eV of one group's measured value. This design may miss by another amount.", "quench_ps": 14.1, "partly_crystallised": false, "strongest_bragg_peak_of_the_cations": 0.181, "barriers_ev": {"electrons": 0.516, "holes": 1.458}, "r2scan_gap_at_one_k_point_ev": 2.262, "largest_force_left_ev_angstrom": 0.131, "structure_from_learned_potential": {"lattice_angstrom": [[9.567, 5.524, 0.0], [-9.567, 5.524, 0.0], [0.0, 0.0, 45.881]], "sites_fractional": [["Ga", 0.0026, 0.4998, 0.6107], ["Ga", 0.167, 0.83, 0.6098], ["Ga", 0.9927, 0.9908, 0.6109], ["Ga", 0.1592, 0.3275, 0.6123], ["Ga", 0.3372, 0.6664, 0.6094], ["Ga", 0.3321, 0.1611, 0.6107], ["Ga", 0.4868, 0.4859, 0.6141], ["Ga", 0.6626, 0.8272, 0.6113], ["Ga", 0.4977, 0.9989, 0.6114], ["Ga", 0.6669, 0.3304, 0.6108], ["Ga", 0.8265, 0.6587, 0.6132], ["Ga", 0.8305, 0.1645, 0.6124], ["N", 0.1689, 0.6644, 0.5965], ["N", 0.3326, 0.9967, 0.5963], ["N", 0.1619, 0.1608, 0.5981], ["N", 0.3261, 0.4941, 0.5975], ["N", 0.501, 0.8351, 0.597], ["N", 0.4996, 0.3286, 0.5975], ["N", 0.6587, 0.6563, 0.5987], ["N", 0.8273, 0.9969, 0.5975], ["N", 0.6652, 0.1632, 0.5976], ["N", 0.8344, 0.4988, 0.5979], ["N", 0.9953, 0.8247, 0.5981], ["N", 0.9951, 0.3294, 0.5976], ["Ga", 0.1671, 0.6663, 0.5544], ["Ga", 0.3338, 1.0, 0.5545], ["Ga", 0.1661, 0.1661, 0.5553], ["Ga", 0.3326, 0.4988, 0.5552], ["Ga", 0.5006, 0.8343, 0.5547], ["Ga", 0.5002, 0.3333, 0.5552], ["Ga", 0.6653, 0.6646, 0.5558], ["Ga", 0.8321, 0.9999, 0.5551], ["Ga", 0.6668, 0.1662, 0.5551], ["Ga", 0.8337, 0.5004, 0.5552], ["Ga", 0.999, 0.8318, 0.5552], ["Ga", 0.9995, 0.3326, 0.5551], ["N", 0.0, 0.5, 0.541], ["N", 0.1667, 0.8333, 0.541], ["N", 0.0, 0.0, 0.541], ["N", 0.1667, 0.3333, 0.541], ["N", 0.3333, 0.6667, 0.541], ["N", 0.3333, 0.1667, 0.541], ["N", 0.5, 0.5, 0.541], ["N", 0.6667, 0.8333, 0.541], ["N", 0.5, 0.0, 0.541], ["N", 0.6667, 0.3333, 0.541], ["N", 0.8333, 0.6667, 0.541], ["N", 0.8333, 0.1667, 0.541], ["Ga", 0.0, 0.5, 0.4983], ["Ga", 0.1667, 0.8333, 0.4983], ["Ga", 0.0, 0.0, 0.4983], ["Ga", 0.1667, 0.3333, 0.4983], ["Ga", 0.3333, 0.6667, 0.4983], ["Ga", 0.3333, 0.1667, 0.4983], ["Ga", 0.5, 0.5, 0.4983], ["Ga", 0.6667, 0.8333, 0.4983], ["Ga", 0.5, 0.0, 0.4983], ["Ga", 0.6667, 0.3333, 0.4983], ["Ga", 0.8333, 0.6667, 0.4983], ["Ga", 0.8333, 0.1667, 0.4983], ["N", 0.1667, 0.6667, 0.4844], ["N", 0.3333, 1.0, 0.4844], ["N", 0.1667, 0.1667, 0.4844], ["N", 0.3333, 0.5, 0.4844], ["N", 0.5, 0.8333, 0.4844], ["N", 0.5, 0.3333, 0.4844], ["N", 0.6667, 0.6667, 0.4844], ["N", 0.8333, 1.0, 0.4844], ["N", 0.6667, 0.1667, 0.4844], ["N", 0.8333, 0.5, 0.4844], ["N", 0.0, 0.8333, 0.4844], ["N", 1.0, 0.3333, 0.4844], ["Ga", 0.1667, 0.6667, 0.4417], ["Ga", 0.3333, 1.0, 0.4417], ["Ga", 0.1667, 0.1667, 0.4417], ["Ga", 0.3333, 0.5, 0.4417], ["Ga", 0.5, 0.8333, 0.4417], ["Ga", 0.5, 0.3333, 0.4417], ["Ga", 0.6667, 0.6667, 0.4417], ["Ga", 0.8333, 1.0, 0.4417], ["Ga", 0.6667, 0.1667, 0.4417], ["Ga", 0.8333, 0.5, 0.4417], ["Ga", 0.0, 0.8333, 0.4417], ["Ga", 1.0, 0.3333, 0.4417], ["N", 0.0, 0.5, 0.4278], ["N", 0.1667, 0.8333, 0.4278], ["N", 0.0, 0.0, 0.4278], ["N", 0.1667, 0.3333, 0.4278], ["N", 0.3333, 0.6667, 0.4278], ["N", 0.3333, 0.1667, 0.4278], ["N", 0.5, 0.5, 0.4278], ["N", 0.6667, 0.8333, 0.4278], ["N", 0.5, 0.0, 0.4278], ["N", 0.6667, 0.3333, 0.4278], ["N", 0.8333, 0.6667, 0.4278], ["N", 0.8333, 0.1667, 0.4278], ["Ga", 0.0, 0.5, 0.3851], ["Ga", 0.1667, 0.8333, 0.3851], ["Ga", 0.0, 0.0, 0.3851], ["Ga", 0.1667, 0.3333, 0.3851], ["Ga", 0.3333, 0.6667, 0.3851], ["Ga", 0.3333, 0.1667, 0.3851], ["Ga", 0.5, 0.5, 0.3851], ["Ga", 0.6667, 0.8333, 0.3851], ["Ga", 0.5, 0.0, 0.3851], ["Ga", 0.6667, 0.3333, 0.3851], ["Ga", 0.8333, 0.6667, 0.3851], ["Ga", 0.8333, 0.1667, 0.3851], ["N", 0.1667, 0.6667, 0.3712], ["N", 0.3333, 1.0, 0.3712], ["N", 0.1667, 0.1667, 0.3712], ["N", 0.3333, 0.5, 0.3712], ["N", 0.5, 0.8333, 0.3712], ["N", 0.5, 0.3333, 0.3712], ["N", 0.6667, 0.6667, 0.3712], ["N", 0.8333, 1.0, 0.3712], ["N", 0.6667, 0.1667, 0.3712], ["N", 0.8333, 0.5, 0.3712], ["N", 0.0, 0.8333, 0.3712], ["N", 1.0, 0.3333, 0.3712], ["H", 0.3333, 1.0, 0.3489], ["H", 0.1667, 0.1667, 0.3489], ["H", 0.3333, 0.5, 0.3489], ["H", 0.5, 0.8333, 0.3489], ["H", 0.6667, 0.6667, 0.3489], ["H", 0.6667, 0.1667, 0.3489], ["H", 0.8333, 0.5, 0.3489], ["H", 0.0, 0.8333, 0.3489], ["H", 1.0, 0.3333, 0.3489], ["Ga", 0.9964, 0.4948, 0.0009], ["Ga", 0.1632, 0.8307, 0.9982], ["Ga", 0.9961, 0.9989, 0.0023], ["Ga", 0.1676, 0.3322, 0.0004], ["Ga", 0.3293, 0.6617, 0.0011], ["Ga", 0.3315, 0.1598, 0.9999], ["Ga", 0.4958, 0.494, 0.9998], ["Ga", 0.6626, 0.8265, 0.0008], ["Ga", 0.5016, 0.9965, 0.0006], ["Ga", 0.664, 0.3302, 0.0009], ["Ga", 0.8281, 0.6605, 0.0001], ["Ga", 0.8343, 0.1633, 0.9992], ["N", 0.1626, 0.6641, 0.0133], ["N", 0.3334, 0.9947, 0.0138], ["N", 0.1684, 0.1656, 0.0142], ["N", 0.3328, 0.4974, 0.0146], ["N", 0.498, 0.8297, 0.0142], ["N", 0.4954, 0.3283, 0.014], ["N", 0.662, 0.6609, 0.014], ["N", 0.8272, 0.9948, 0.0144], ["N", 0.6682, 0.1644, 0.0139], ["N", 0.831, 0.4966, 0.0145], ["N", 0.9948, 0.8288, 0.0137], ["N", 1.0, 0.3296, 0.0142], ["Ga", 0.1661, 0.6668, 0.0562], ["Ga", 0.3332, 0.9991, 0.0563], ["Ga", 0.1677, 0.1672, 0.0567], ["Ga", 0.3336, 0.4996, 0.0568], ["Ga", 0.5, 0.8332, 0.0567], ["Ga", 0.4992, 0.3327, 0.0565], ["Ga", 0.6661, 0.6658, 0.0566], ["Ga", 0.8324, 0.9997, 0.0568], ["Ga", 0.6674, 0.1665, 0.0564], ["Ga", 0.8331, 0.4997, 0.0568], ["Ga", 0.9995, 0.8322, 0.0563], ["Ga", 0.0, 0.3327, 0.0566], ["N", 0.0, 0.5, 0.0706], ["N", 0.1667, 0.8333, 0.0706], ["N", 0.0, 0.0, 0.0706], ["N", 0.1667, 0.3333, 0.0706], ["N", 0.3333, 0.6667, 0.0706], ["N", 0.3333, 0.1667, 0.0706], ["N", 0.5, 0.5, 0.0706], ["N", 0.6667, 0.8333, 0.0706], ["N", 0.5, 0.0, 0.0706], ["N", 0.6667, 0.3333, 0.0706], ["N", 0.8333, 0.6667, 0.0706], ["N", 0.8333, 0.1667, 0.0706], ["Ga", 0.0, 0.5, 0.1132], ["Ga", 0.1667, 0.8333, 0.1132], ["Ga", 0.0, 0.0, 0.1132], ["Ga", 0.1667, 0.3333, 0.1132], ["Ga", 0.3333, 0.6667, 0.1132], ["Ga", 0.3333, 0.1667, 0.1132], ["Ga", 0.5, 0.5, 0.1132], ["Ga", 0.6667, 0.8333, 0.1132], ["Ga", 0.5, 0.0, 0.1132], ["Ga", 0.6667, 0.3333, 0.1132], ["Ga", 0.8333, 0.6667, 0.1132], ["Ga", 0.8333, 0.1667, 0.1132], ["N", 0.1667, 0.6667, 0.1272], ["N", 0.3333, 1.0, 0.1272], ["N", 0.1667, 0.1667, 0.1272], ["N", 0.3333, 0.5, 0.1272], ["N", 0.5, 0.8333, 0.1272], ["N", 0.5, 0.3333, 0.1272], ["N", 0.6667, 0.6667, 0.1272], ["N", 0.8333, 1.0, 0.1272], ["N", 0.6667, 0.1667, 0.1272], ["N", 0.8333, 0.5, 0.1272], ["N", 0.0, 0.8333, 0.1272], ["N", 1.0, 0.3333, 0.1272], ["Ga", 0.1667, 0.6667, 0.1698], ["Ga", 0.3333, 1.0, 0.1698], ["Ga", 0.1667, 0.1667, 0.1698], ["Ga", 0.3333, 0.5, 0.1698], ["Ga", 0.5, 0.8333, 0.1698], ["Ga", 0.5, 0.3333, 0.1698], ["Ga", 0.6667, 0.6667, 0.1698], ["Ga", 0.8333, 1.0, 0.1698], ["Ga", 0.6667, 0.1667, 0.1698], ["Ga", 0.8333, 0.5, 0.1698], ["Ga", 0.0, 0.8333, 0.1698], ["Ga", 1.0, 0.3333, 0.1698], ["N", 0.0, 0.5, 0.1838], ["N", 0.1667, 0.8333, 0.1838], ["N", 0.0, 0.0, 0.1838], ["N", 0.1667, 0.3333, 0.1838], ["N", 0.3333, 0.6667, 0.1838], ["N", 0.3333, 0.1667, 0.1838], ["N", 0.5, 0.5, 0.1838], ["N", 0.6667, 0.8333, 0.1838], ["N", 0.5, 0.0, 0.1838], ["N", 0.6667, 0.3333, 0.1838], ["N", 0.8333, 0.6667, 0.1838], ["N", 0.8333, 0.1667, 0.1838], ["Ga", 0.0, 0.5, 0.2264], ["Ga", 0.1667, 0.8333, 0.2264], ["Ga", 0.0, 0.0, 0.2264], ["Ga", 0.1667, 0.3333, 0.2264], ["Ga", 0.3333, 0.6667, 0.2264], ["Ga", 0.3333, 0.1667, 0.2264], ["Ga", 0.5, 0.5, 0.2264], ["Ga", 0.6667, 0.8333, 0.2264], ["Ga", 0.5, 0.0, 0.2264], ["Ga", 0.6667, 0.3333, 0.2264], ["Ga", 0.8333, 0.6667, 0.2264], ["Ga", 0.8333, 0.1667, 0.2264], ["N", 0.1667, 0.6667, 0.2404], ["N", 0.3333, 1.0, 0.2404], ["N", 0.1667, 0.1667, 0.2404], ["N", 0.3333, 0.5, 0.2404], ["N", 0.5, 0.8333, 0.2404], ["N", 0.5, 0.3333, 0.2404], ["N", 0.6667, 0.6667, 0.2404], ["N", 0.8333, 1.0, 0.2404], ["N", 0.6667, 0.1667, 0.2404], ["N", 0.8333, 0.5, 0.2404], ["N", 0.0, 0.8333, 0.2404], ["N", 1.0, 0.3333, 0.2404], ["H", 0.3333, 1.0, 0.2626], ["H", 0.1667, 0.1667, 0.2626], ["H", 0.3333, 0.5, 0.2626], ["H", 0.5, 0.8333, 0.2626], ["H", 0.6667, 0.6667, 0.2626], ["H", 0.6667, 0.1667, 0.2626], ["H", 0.8333, 0.5, 0.2626], ["H", 0.0, 0.8333, 0.2626], ["H", 1.0, 0.3333, 0.2626], ["O", 0.4983, 0.1547, 0.9045], ["O", 0.2637, 0.8043, 0.6992], ["O", 0.4054, 0.899, 0.752], ["O", 0.1195, 0.398, 0.7545], ["Ga", 0.3798, 0.2077, 0.8861], ["O", 0.2619, 0.8446, 0.8344], ["Ga", 0.8257, 0.8064, 0.6763], ["O", 0.9619, 0.4629, 0.961], ["O", 0.7996, 0.3614, 0.9128], ["O", 0.2029, 0.8276, 0.6488], ["O", 0.4975, 0.569, 0.8413], ["O", 0.8477, 0.1266, 0.7527], ["Ga", 0.4781, 0.7875, 0.7666], ["Ga", 0.0211, 0.93, 0.769], ["O", 0.9443, 0.0755, 0.8653], ["Ga", 0.9648, 0.1055, 0.6737], ["O", 0.3211, 0.1379, 0.6504], ["Ga", 0.9296, 0.0305, 0.8262], ["O", 0.6575, 0.8114, 0.9595], ["O", 0.3738, 0.6929, 0.6504], ["O", 0.6472, 0.3237, 0.961], ["O", 0.8636, 0.1637, 0.9594], ["O", 0.1515, 0.8422, 0.9591], ["Ga", 0.0358, 0.2214, 0.7396], ["Ga", 0.1402, 0.9871, 0.9442], ["O", 0.6291, 0.8425, 0.7418], ["O", 0.0431, 0.5285, 0.8628], ["B", 0.3111, 0.6749, 0.9347], ["O", 0.5753, 0.6799, 0.7841], ["O", 0.0481, 0.5222, 0.6502], ["Ga", 0.4779, 0.4836, 0.785], ["Ga", 0.5926, 0.9105, 0.9375], ["O", 0.4682, 0.1192, 0.8222], ["O", 0.7397, 0.671, 0.8277], ["Ga", 0.4599, 0.9549, 0.8256], ["Ga", 0.1797, 0.9122, 0.8607], ["O", 0.4972, 0.6804, 0.6924], ["O", 0.5371, 0.9556, 0.8634], ["O", 0.2253, 0.0925, 0.8645], ["O", 0.7801, 0.615, 0.9608], ["O", 0.8028, 0.641, 0.6543], ["O", 0.5464, 0.5086, 0.7467], ["O", 0.6299, 0.0953, 0.7085], ["O", 0.9895, 0.8435, 0.7031], ["O", 0.1743, 0.3603, 0.9601], ["Ga", 0.6727, 0.6991, 0.7435], ["Ga", 0.7362, 0.4786, 0.6779], ["O", 0.4827, 0.8222, 0.8064], ["O", 0.9476, 0.6363, 0.7295], ["Ga", 0.1782, 0.6463, 0.8347], ["O", 0.1574, 0.9079, 0.7507], ["O", 0.3432, 0.0656, 0.7067], ["O", 0.0157, 0.6513, 0.8101], ["O", 0.6281, 0.7841, 0.6509], ["B", 0.8993, 0.7327, 0.7225], ["Ga", 0.0815, 0.6314, 0.8976], ["Ga", 0.6108, 0.7463, 0.8228], ["O", 0.4249, 0.4332, 0.6511], ["O", 0.1196, 0.2907, 0.6523], ["O", 0.7692, 0.4562, 0.8538], ["O", 0.2626, 0.2362, 0.9112], ["Ga", 0.005, 0.5175, 0.7846], ["Ga", 0.0184, 0.3837, 0.6775], ["O", 0.1834, 0.5252, 0.6954], ["O", 0.5976, 0.3463, 0.7002], ["Ga", 0.5074, 0.1622, 0.9444], ["Ga", 0.4751, 0.3473, 0.7252], ["Ga", 0.5137, 0.226, 0.7902], ["Ga", 0.8221, 0.4869, 0.9408], ["B", 0.2075, 0.5363, 0.7532], ["O", 0.7375, 0.9892, 0.9105], ["O", 0.9903, 0.9152, 0.8082], ["O", 0.5331, 0.3588, 0.8723], ["B", 0.9, 0.4973, 0.7255], ["O", 0.9313, 0.9525, 0.6488], ["O", 0.5034, 0.0247, 0.6526], ["O", 0.9433, 0.645, 0.9153], ["O", 0.3473, 0.6679, 0.962], ["O", 0.9879, 0.7965, 0.8621], ["Ga", 0.206, 0.6759, 0.6698], ["O", 0.4233, 0.7889, 0.919], ["O", 0.5771, 0.4062, 0.803], ["O", 0.0061, 0.189, 0.8056], ["O", 0.0141, 0.0291, 0.9629], ["O", 0.3032, 0.3555, 0.7917], ["O", 0.8313, 0.176, 0.654], ["Ga", 0.7297, 0.0098, 0.7222], ["Ga", 0.6223, 0.4848, 0.8409], ["Ga", 0.4842, 0.082, 0.7352], ["O", 0.7002, 0.333, 0.6506], ["O", 0.3323, 0.1359, 0.9588], ["O", 0.7138, 0.6974, 0.9049], ["Ga", 0.2222, 0.795, 0.7375], ["O", 0.3222, 0.6619, 0.8601], ["O", 0.4867, 0.4906, 0.9586], ["Ga", 0.3225, 0.3978, 0.9347], ["O", 0.6142, 0.1552, 0.7694], ["O", 0.5312, 0.014, 0.9593], ["O", 0.9744, 0.2382, 0.7027], ["O", 0.2214, 0.825, 0.8913], ["Ga", 0.0032, 0.3375, 0.9424], ["O", 0.8839, 0.4225, 0.7511], ["O", 0.876, 0.4412, 0.6979], ["O", 0.866, 0.7803, 0.7515], ["O", 0.7573, 0.6662, 0.7082], ["O", 0.4316, 0.2093, 0.7534], ["O", 0.2085, 0.3494, 0.856], ["O", 0.4021, 0.5304, 0.9071], ["Ga", 0.1152, 0.1967, 0.8821], ["Ga", 0.9134, 0.055, 0.9315], ["Ga", 0.3457, 0.5332, 0.7076], ["O", 0.7664, 0.2157, 0.8625], ["Ga", 0.8819, 0.3857, 0.8438], ["O", 0.0116, 0.9552, 0.913], ["Ga", 0.1509, 0.0132, 0.7162], ["O", 0.1326, 0.1199, 0.6881], ["O", 0.87, 0.3529, 0.8039], ["O", 0.0848, 0.0898, 0.7467], ["Ga", 0.3841, 0.8213, 0.8818], ["Ga", 0.2829, 0.2733, 0.6689], ["O", 0.3291, 0.3603, 0.7078], ["O", 0.3485, 0.6025, 0.7468], ["Ga", 0.8001, 0.2434, 0.7707], ["O", 0.1572, 0.6275, 0.7588], ["B", 0.4998, 0.7175, 0.6643], ["Ga", 0.3295, 0.9869, 0.67], ["Ga", 0.6746, 0.3065, 0.8832], ["Ga", 0.1686, 0.3469, 0.8145], ["Ga", 0.9211, 0.7321, 0.8247], ["Ga", 0.3596, 0.5195, 0.869], ["O", 0.0153, 0.2312, 0.9124], ["O", 0.7367, 0.9291, 0.8346], ["O", 0.186, 0.5868, 0.9218], ["O", 0.1521, 0.509, 0.8087], ["Ga", 0.6427, 0.6442, 0.9408], ["Ga", 0.6666, 0.1688, 0.6701], ["Ga", 0.7439, 0.0376, 0.8695], ["Ga", 0.8985, 0.7712, 0.8988], ["O", 0.8166, 0.9585, 0.6957]]}, "structure_after_r2scan": {"lattice_angstrom": [[9.567, 5.524, 0.0], [-9.567, 5.524, 0.0], [0.0, 0.0, 45.881]], "sites_fractional": [["Ga", 0.0074, 0.5039, 0.6111], ["Ga", 0.171, 0.834, 0.6099], ["Ga", 0.997, 0.9946, 0.611], ["Ga", 0.163, 0.3322, 0.6121], ["Ga", 0.3408, 0.6701, 0.6096], ["Ga", 0.3357, 0.1651, 0.6109], ["Ga", 0.4924, 0.4909, 0.6137], ["Ga", 0.666, 0.8307, 0.6107], ["Ga", 0.5007, 0.0023, 0.6114], ["Ga", 0.6714, 0.3337, 0.6113], ["Ga", 0.8307, 0.6631, 0.6135], ["Ga", 0.8338, 0.1656, 0.6119], ["N", 0.1728, 0.6684, 0.5965], ["N", 0.336, 0.0009, 0.5964], ["N", 0.1655, 0.165, 0.5982], ["N", 0.3302, 0.4981, 0.5975], ["N", 0.504, 0.8385, 0.5967], ["N", 0.5039, 0.332, 0.5977], ["N", 0.6631, 0.6601, 0.5985], ["N", 0.8315, 0.9986, 0.5972], ["N", 0.6686, 0.1664, 0.5976], ["N", 0.8385, 0.5025, 0.5983], ["N", 0.999, 0.8283, 0.5983], ["N", 0.9983, 0.3328, 0.5976], ["Ga", 0.1676, 0.6668, 0.5545], ["Ga", 0.3342, 0.0005, 0.5545], ["Ga", 0.1665, 0.1666, 0.5554], ["Ga", 0.333, 0.4994, 0.5552], ["Ga", 0.5009, 0.8347, 0.5546], ["Ga", 0.5007, 0.3336, 0.5553], ["Ga", 0.6659, 0.6649, 0.5558], ["Ga", 0.8327, 0.0001, 0.5549], ["Ga", 0.667, 0.1666, 0.5551], ["Ga", 0.8342, 0.5009, 0.5555], ["Ga", 0.9993, 0.8321, 0.5553], ["Ga", 0.9998, 0.3332, 0.5551], ["N", 0.0, 0.5, 0.541], ["N", 0.1667, 0.8333, 0.541], ["N", 0.0, 0.0, 0.541], ["N", 0.1667, 0.3333, 0.541], ["N", 0.3333, 0.6667, 0.541], ["N", 0.3333, 0.1667, 0.541], ["N", 0.5, 0.5, 0.541], ["N", 0.6667, 0.8333, 0.541], ["N", 0.5, 0.0, 0.541], ["N", 0.6667, 0.3333, 0.541], ["N", 0.8333, 0.6667, 0.541], ["N", 0.8333, 0.1667, 0.541], ["Ga", 0.0, 0.5, 0.4983], ["Ga", 0.1667, 0.8333, 0.4983], ["Ga", 0.0, 0.0, 0.4983], ["Ga", 0.1667, 0.3333, 0.4983], ["Ga", 0.3333, 0.6667, 0.4983], ["Ga", 0.3333, 0.1667, 0.4983], ["Ga", 0.5, 0.5, 0.4983], ["Ga", 0.6667, 0.8333, 0.4983], ["Ga", 0.5, 0.0, 0.4983], ["Ga", 0.6667, 0.3333, 0.4983], ["Ga", 0.8333, 0.6667, 0.4983], ["Ga", 0.8333, 0.1667, 0.4983], ["N", 0.1667, 0.6667, 0.4844], ["N", 0.3333, 1.0, 0.4844], ["N", 0.1667, 0.1667, 0.4844], ["N", 0.3333, 0.5, 0.4844], ["N", 0.5, 0.8333, 0.4844], ["N", 0.5, 0.3333, 0.4844], ["N", 0.6667, 0.6667, 0.4844], ["N", 0.8333, 1.0, 0.4844], ["N", 0.6667, 0.1667, 0.4844], ["N", 0.8333, 0.5, 0.4844], ["N", 0.0, 0.8333, 0.4844], ["N", 1.0, 0.3333, 0.4844], ["Ga", 0.1667, 0.6667, 0.4417], ["Ga", 0.3333, 1.0, 0.4417], ["Ga", 0.1667, 0.1667, 0.4417], ["Ga", 0.3333, 0.5, 0.4417], ["Ga", 0.5, 0.8333, 0.4417], ["Ga", 0.5, 0.3333, 0.4417], ["Ga", 0.6667, 0.6667, 0.4417], ["Ga", 0.8333, 1.0, 0.4417], ["Ga", 0.6667, 0.1667, 0.4417], ["Ga", 0.8333, 0.5, 0.4417], ["Ga", 0.0, 0.8333, 0.4417], ["Ga", 1.0, 0.3333, 0.4417], ["N", 0.0, 0.5, 0.4278], ["N", 0.1667, 0.8333, 0.4278], ["N", 0.0, 0.0, 0.4278], ["N", 0.1667, 0.3333, 0.4278], ["N", 0.3333, 0.6667, 0.4278], ["N", 0.3333, 0.1667, 0.4278], ["N", 0.5, 0.5, 0.4278], ["N", 0.6667, 0.8333, 0.4278], ["N", 0.5, 0.0, 0.4278], ["N", 0.6667, 0.3333, 0.4278], ["N", 0.8333, 0.6667, 0.4278], ["N", 0.8333, 0.1667, 0.4278], ["Ga", 0.0, 0.5, 0.3851], ["Ga", 0.1667, 0.8333, 0.3851], ["Ga", 0.0, 0.0, 0.3851], ["Ga", 0.1667, 0.3333, 0.3851], ["Ga", 0.3333, 0.6667, 0.3851], ["Ga", 0.3333, 0.1667, 0.3851], ["Ga", 0.5, 0.5, 0.3851], ["Ga", 0.6667, 0.8333, 0.3851], ["Ga", 0.5, 0.0, 0.3851], ["Ga", 0.6667, 0.3333, 0.3851], ["Ga", 0.8333, 0.6667, 0.3851], ["Ga", 0.8333, 0.1667, 0.3851], ["N", 0.1667, 0.6667, 0.3712], ["N", 0.3333, 1.0, 0.3712], ["N", 0.1667, 0.1667, 0.3712], ["N", 0.3333, 0.5, 0.3712], ["N", 0.5, 0.8333, 0.3712], ["N", 0.5, 0.3333, 0.3712], ["N", 0.6667, 0.6667, 0.3712], ["N", 0.8333, 1.0, 0.3712], ["N", 0.6667, 0.1667, 0.3712], ["N", 0.8333, 0.5, 0.3712], ["N", 0.0, 0.8333, 0.3712], ["N", 1.0, 0.3333, 0.3712], ["H", 0.3333, 1.0, 0.3489], ["H", 0.1667, 0.1667, 0.3489], ["H", 0.3333, 0.5, 0.3489], ["H", 0.5, 0.8333, 0.3489], ["H", 0.6667, 0.6667, 0.3489], ["H", 0.6667, 0.1667, 0.3489], ["H", 0.8333, 0.5, 0.3489], ["H", 0.0, 0.8333, 0.3489], ["H", 1.0, 0.3333, 0.3489], ["Ga", 0.997, 0.4993, 0.001], ["Ga", 0.1642, 0.8347, 0.9983], ["Ga", 0.997, 0.0029, 0.0021], ["Ga", 0.1684, 0.3368, 0.0005], ["Ga", 0.331, 0.6662, 0.0007], ["Ga", 0.3323, 0.164, 0.9997], ["Ga", 0.4977, 0.4984, 1.0], ["Ga", 0.6636, 0.8309, 0.0005], ["Ga", 0.5028, 0.0013, 0.0004], ["Ga", 0.6652, 0.3344, 0.0008], ["Ga", 0.8286, 0.6649, 0.9997], ["Ga", 0.8351, 0.1674, 0.9994], ["N", 0.1641, 0.6678, 0.0132], ["N", 0.3346, 0.9989, 0.0137], ["N", 0.1694, 0.1698, 0.0141], ["N", 0.3343, 0.5018, 0.0145], ["N", 0.4994, 0.8343, 0.014], ["N", 0.4962, 0.332, 0.014], ["N", 0.6631, 0.6654, 0.014], ["N", 0.8284, 0.9987, 0.0143], ["N", 0.6694, 0.1687, 0.014], ["N", 0.8316, 0.5011, 0.0144], ["N", 0.9956, 0.8327, 0.0136], ["N", 0.0008, 0.334, 0.0143], ["Ga", 0.1663, 0.6673, 0.0561], ["Ga", 0.3335, 0.9997, 0.0563], ["Ga", 0.168, 0.1678, 0.0566], ["Ga", 0.3337, 0.5002, 0.0567], ["Ga", 0.5001, 0.8338, 0.0566], ["Ga", 0.4991, 0.333, 0.0565], ["Ga", 0.6663, 0.6664, 0.0565], ["Ga", 0.8323, 1.0, 0.0567], ["Ga", 0.6674, 0.167, 0.0564], ["Ga", 0.8331, 0.5003, 0.0567], ["Ga", 0.9994, 0.8327, 0.0562], ["Ga", 0.0001, 0.3333, 0.0566], ["N", 0.0, 0.5, 0.0706], ["N", 0.1667, 0.8333, 0.0706], ["N", 0.0, 0.0, 0.0706], ["N", 0.1667, 0.3333, 0.0706], ["N", 0.3333, 0.6667, 0.0706], ["N", 0.3333, 0.1667, 0.0706], ["N", 0.5, 0.5, 0.0706], ["N", 0.6667, 0.8333, 0.0706], ["N", 0.5, 0.0, 0.0706], ["N", 0.6667, 0.3333, 0.0706], ["N", 0.8333, 0.6667, 0.0706], ["N", 0.8333, 0.1667, 0.0706], ["Ga", 0.0, 0.5, 0.1132], ["Ga", 0.1667, 0.8333, 0.1132], ["Ga", 0.0, 0.0, 0.1132], ["Ga", 0.1667, 0.3333, 0.1132], ["Ga", 0.3333, 0.6667, 0.1132], ["Ga", 0.3333, 0.1667, 0.1132], ["Ga", 0.5, 0.5, 0.1132], ["Ga", 0.6667, 0.8333, 0.1132], ["Ga", 0.5, 0.0, 0.1132], ["Ga", 0.6667, 0.3333, 0.1132], ["Ga", 0.8333, 0.6667, 0.1132], ["Ga", 0.8333, 0.1667, 0.1132], ["N", 0.1667, 0.6667, 0.1272], ["N", 0.3333, 1.0, 0.1272], ["N", 0.1667, 0.1667, 0.1272], ["N", 0.3333, 0.5, 0.1272], ["N", 0.5, 0.8333, 0.1272], ["N", 0.5, 0.3333, 0.1272], ["N", 0.6667, 0.6667, 0.1272], ["N", 0.8333, 1.0, 0.1272], ["N", 0.6667, 0.1667, 0.1272], ["N", 0.8333, 0.5, 0.1272], ["N", 0.0, 0.8333, 0.1272], ["N", 1.0, 0.3333, 0.1272], ["Ga", 0.1667, 0.6667, 0.1698], ["Ga", 0.3333, 1.0, 0.1698], ["Ga", 0.1667, 0.1667, 0.1698], ["Ga", 0.3333, 0.5, 0.1698], ["Ga", 0.5, 0.8333, 0.1698], ["Ga", 0.5, 0.3333, 0.1698], ["Ga", 0.6667, 0.6667, 0.1698], ["Ga", 0.8333, 1.0, 0.1698], ["Ga", 0.6667, 0.1667, 0.1698], ["Ga", 0.8333, 0.5, 0.1698], ["Ga", 0.0, 0.8333, 0.1698], ["Ga", 1.0, 0.3333, 0.1698], ["N", 0.0, 0.5, 0.1838], ["N", 0.1667, 0.8333, 0.1838], ["N", 0.0, 0.0, 0.1838], ["N", 0.1667, 0.3333, 0.1838], ["N", 0.3333, 0.6667, 0.1838], ["N", 0.3333, 0.1667, 0.1838], ["N", 0.5, 0.5, 0.1838], ["N", 0.6667, 0.8333, 0.1838], ["N", 0.5, 0.0, 0.1838], ["N", 0.6667, 0.3333, 0.1838], ["N", 0.8333, 0.6667, 0.1838], ["N", 0.8333, 0.1667, 0.1838], ["Ga", 0.0, 0.5, 0.2264], ["Ga", 0.1667, 0.8333, 0.2264], ["Ga", 0.0, 0.0, 0.2264], ["Ga", 0.1667, 0.3333, 0.2264], ["Ga", 0.3333, 0.6667, 0.2264], ["Ga", 0.3333, 0.1667, 0.2264], ["Ga", 0.5, 0.5, 0.2264], ["Ga", 0.6667, 0.8333, 0.2264], ["Ga", 0.5, 0.0, 0.2264], ["Ga", 0.6667, 0.3333, 0.2264], ["Ga", 0.8333, 0.6667, 0.2264], ["Ga", 0.8333, 0.1667, 0.2264], ["N", 0.1667, 0.6667, 0.2404], ["N", 0.3333, 1.0, 0.2404], ["N", 0.1667, 0.1667, 0.2404], ["N", 0.3333, 0.5, 0.2404], ["N", 0.5, 0.8333, 0.2404], ["N", 0.5, 0.3333, 0.2404], ["N", 0.6667, 0.6667, 0.2404], ["N", 0.8333, 1.0, 0.2404], ["N", 0.6667, 0.1667, 0.2404], ["N", 0.8333, 0.5, 0.2404], ["N", 0.0, 0.8333, 0.2404], ["N", 1.0, 0.3333, 0.2404], ["H", 0.3333, 1.0, 0.2626], ["H", 0.1667, 0.1667, 0.2626], ["H", 0.3333, 0.5, 0.2626], ["H", 0.5, 0.8333, 0.2626], ["H", 0.6667, 0.6667, 0.2626], ["H", 0.6667, 0.1667, 0.2626], ["H", 0.8333, 0.5, 0.2626], ["H", 0.0, 0.8333, 0.2626], ["H", 1.0, 0.3333, 0.2626], ["O", 0.501, 0.1703, 0.9043], ["O", 0.274, 0.8229, 0.6993], ["O", 0.4224, 0.9235, 0.7518], ["O", 0.1406, 0.4216, 0.7539], ["Ga", 0.3865, 0.2306, 0.8867], ["O", 0.2745, 0.8704, 0.836], ["Ga", 0.8427, 0.8224, 0.6773], ["O", 0.9637, 0.4731, 0.961], ["O", 0.8002, 0.3727, 0.9131], ["O", 0.213, 0.8385, 0.6487], ["O", 0.5101, 0.5953, 0.843], ["O", 0.8635, 0.1495, 0.7529], ["Ga", 0.4937, 0.8125, 0.7673], ["Ga", 0.0395, 0.9567, 0.77], ["O", 0.9546, 0.0991, 0.8654], ["Ga", 0.9767, 0.1203, 0.6737], ["O", 0.3299, 0.1488, 0.6507], ["Ga", 0.941, 0.0566, 0.8262], ["O", 0.6609, 0.8211, 0.9592], ["O", 0.3837, 0.7038, 0.6503], ["O", 0.6487, 0.3328, 0.9611], ["O", 0.8662, 0.1713, 0.9597], ["O", 0.1518, 0.8477, 0.9593], ["Ga", 0.0507, 0.2444, 0.7396], ["Ga", 0.1431, 0.9935, 0.9444], ["O", 0.6451, 0.867, 0.7427], ["O", 0.0517, 0.5531, 0.8625], ["B", 0.3194, 0.6913, 0.9345], ["O", 0.5897, 0.7046, 0.7852], ["O", 0.0632, 0.5334, 0.6501], ["Ga", 0.4913, 0.5082, 0.7855], ["Ga", 0.6011, 0.9253, 0.9374], ["O", 0.4827, 0.1439, 0.8224], ["O", 0.7518, 0.6949, 0.8287], ["Ga", 0.4715, 0.9788, 0.8262], ["Ga", 0.188, 0.9361, 0.8619], ["O", 0.512, 0.7039, 0.6928], ["O", 0.5481, 0.9777, 0.8641], ["O", 0.2328, 0.1164, 0.8648], ["O", 0.7817, 0.6252, 0.9603], ["O", 0.8148, 0.6518, 0.6548], ["O", 0.5595, 0.5348, 0.7472], ["O", 0.6444, 0.1128, 0.7084], ["O", 0.0069, 0.8636, 0.7041], ["O", 0.1756, 0.3732, 0.9604], ["Ga", 0.6902, 0.7253, 0.7447], ["Ga", 0.7555, 0.4883, 0.6775], ["O", 0.4924, 0.8455, 0.807], ["O", 0.9566, 0.6571, 0.7323], ["Ga", 0.1894, 0.6714, 0.835], ["O", 0.1743, 0.9322, 0.7517], ["O", 0.3588, 0.0856, 0.7069], ["O", 0.0303, 0.68, 0.8097], ["O", 0.6382, 0.7969, 0.6504], ["B", 0.9143, 0.7564, 0.7241], ["Ga", 0.0923, 0.6522, 0.8977], ["Ga", 0.6229, 0.7697, 0.8238], ["O", 0.4383, 0.4462, 0.6512], ["O", 0.13, 0.3055, 0.6525], ["O", 0.7768, 0.4759, 0.8544], ["O", 0.2706, 0.2623, 0.9112], ["Ga", 0.0186, 0.5444, 0.7847], ["Ga", 0.0454, 0.4042, 0.6781], ["O", 0.2041, 0.5459, 0.696], ["O", 0.6197, 0.3704, 0.7019], ["Ga", 0.5106, 0.1725, 0.9441], ["Ga", 0.4961, 0.3743, 0.7257], ["Ga", 0.5311, 0.2517, 0.7905], ["Ga", 0.827, 0.5007, 0.9405], ["B", 0.2237, 0.5604, 0.7534], ["O", 0.745, 0.0034, 0.9103], ["O", 0.0031, 0.9416, 0.809], ["O", 0.5407, 0.3799, 0.8728], ["B", 0.9159, 0.5211, 0.7262], ["O", 0.9482, 0.9655, 0.6495], ["O", 0.5096, 0.032, 0.6524], ["O", 0.949, 0.6581, 0.9151], ["O", 0.3544, 0.679, 0.9618], ["O", 0.9977, 0.8151, 0.8624], ["Ga", 0.2202, 0.6923, 0.6703], ["O", 0.4302, 0.8078, 0.9193], ["O", 0.5911, 0.4312, 0.8036], ["O", 0.0184, 0.2171, 0.8064], ["O", 0.0167, 0.0361, 0.9629], ["O", 0.3186, 0.382, 0.794], ["O", 0.834, 0.1699, 0.653], ["Ga", 0.747, 0.0312, 0.7225], ["Ga", 0.6324, 0.5085, 0.8417], ["Ga", 0.5022, 0.1073, 0.7353], ["O", 0.7109, 0.338, 0.651], ["O", 0.333, 0.1411, 0.9584], ["O", 0.7209, 0.7116, 0.9045], ["Ga", 0.239, 0.8199, 0.7381], ["O", 0.3298, 0.6852, 0.8616], ["O", 0.4903, 0.5002, 0.959], ["Ga", 0.3271, 0.4191, 0.9354], ["O", 0.6311, 0.1803, 0.7696], ["O", 0.5368, 0.0259, 0.9593], ["O", 0.985, 0.2555, 0.7025], ["O", 0.2294, 0.8491, 0.8927], ["Ga", 0.0027, 0.3461, 0.943], ["O", 0.9024, 0.4426, 0.7511], ["O", 0.9003, 0.4712, 0.6982], ["O", 0.8829, 0.8081, 0.753], ["O", 0.7734, 0.6928, 0.7099], ["O", 0.4487, 0.2345, 0.7536], ["O", 0.2192, 0.3778, 0.8573], ["O", 0.4189, 0.5564, 0.9088], ["Ga", 0.1244, 0.2216, 0.8822], ["Ga", 0.9202, 0.0668, 0.9312], ["Ga", 0.3666, 0.5559, 0.7093], ["O", 0.7752, 0.2363, 0.8623], ["Ga", 0.8911, 0.4082, 0.8441], ["O", 0.0207, 0.9692, 0.9127], ["Ga", 0.1673, 0.0361, 0.7171], ["O", 0.1466, 0.1409, 0.6889], ["O", 0.8828, 0.3798, 0.8043], ["O", 0.1017, 0.1149, 0.7473], ["Ga", 0.3926, 0.8473, 0.8825], ["Ga", 0.2982, 0.2895, 0.6696], ["O", 0.3488, 0.3827, 0.7078], ["O", 0.3658, 0.6287, 0.7477], ["Ga", 0.8173, 0.267, 0.7713], ["O", 0.1712, 0.6501, 0.7585], ["B", 0.5115, 0.733, 0.6643], ["Ga", 0.3385, 0.9983, 0.6708], ["Ga", 0.6798, 0.3236, 0.8827], ["Ga", 0.1814, 0.3743, 0.8156], ["Ga", 0.9329, 0.7573, 0.8247], ["Ga", 0.3725, 0.5468, 0.8705], ["O", 0.0181, 0.245, 0.9127], ["O", 0.7477, 0.9542, 0.8343], ["O", 0.1946, 0.6041, 0.9215], ["O", 0.1662, 0.536, 0.8087], ["Ga", 0.6419, 0.6539, 0.9397], ["Ga", 0.677, 0.1707, 0.6693], ["Ga", 0.754, 0.0594, 0.8696], ["Ga", 0.9054, 0.7852, 0.8987], ["O", 0.8314, 0.976, 0.6962]]}, "definitions": "The barrier for holes is the channel's valence edge less the insulator's, and that for electrons is the insulator's conduction edge less the channel's. By our own rule, the glass's valence edge passes over one filled level for every 20 anions, which in oxides usually puts it 0.2 to 0.7 eV under the highest, and with nitrogen can put it further. Its conduction edge passes over up to as many empty levels that are spread over fewer than ten atoms.", "run_times": ["r²SCAN and HSE06 on the channel's crystal (4 atoms): 11 s on 16 vCPUs (Intel Xeon).", "melt, quench and vibrations of the glass with PET-MAD, 6 runs (125 atoms): 2,130 to 3,550 s each on 4 vCPUs (AMD EPYC).", "r²SCAN relaxation of the glass in the DFT code, 6 runs (125 atoms): 171 to 814 s each on 16 vCPUs (AMD EPYC, Intel Xeon).", "levels of the glass in the DFT code, once with HSE06 and twice with dielectric-dependent PBE0, 6 runs (125 atoms): 427 to 790 s each on 16 vCPUs (AMD EPYC, Intel Xeon).", "melt and quench of the insulator on the channel with PET-MAD, 10 runs (307 atoms): 1,586 to 2,294 s each on 16 vCPUs (AMD EPYC).", "r²SCAN relaxation of the stack in the DFT code, 10 runs (397 atoms): 339 to 1,345 s each on 16 vCPUs (Intel Xeon)."]}